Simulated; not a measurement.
{"formula": "Ba2Zn3In5", "space_group": "P-4m2", "property": "optical response and colour of a metal", "method": {"name": "r²SCAN", "program": "dft", "known_error": "In our tests on 21 metals, its reflectance near 633 nm missed the measured one by 4 percentage points in the median, but by 19 to 28 in copper, TiN and AuAl₂, and in an earlier test by 38 in VN."}, "notes": ["The spectrum is that of independent particles, without local fields or spin–orbit coupling. The free electrons' damping isn't calculated, but taken as 0.1 eV. The transitions between bands are smeared by 0.1 eV, and their lifetimes, which would smooth peaks and dips, are left out.", "A reflectance is a flat surface's at normal incidence, and the colour is that of its mirror reflection in daylight. They and ε are means over polarisations. The film is free-standing and has that mean ε, and the sunlight is AM1.5G. The sphere is far smaller than the wavelength, and a value for a range is a mean over photon energy. The dip is the lowest clear local minimum from 390 to 750 nm, and its place is only rough.", "The lowest plasmon is taken as the first energy at which ε₁ rises through zero with an ε₂ under 2, or under 5 if that zero is sharp. The strongest peak of energy loss can lie far higher. Over 8 eV ε₁ often grazes zero, so the plasmon can be many eV wide, and another zero could have counted. Its energy hasn't been tested against measurement."], "values": {"unscreened_plasma_energy_of_free_electrons_eV": 4.65, "least_unscreened_plasma_energy_over_polarisations_eV": 3.79, "polarisation_of_plasmon_and_onset": "across c", "lowest_plasmon_eV": 10.58, "interband_onset_eV": null, "reflectance_percent": {"450 nm": 60, "550 nm": 58, "633 nm": 60, "650 nm": 61}, "permittivity_at_633_nm": {"ε1": -5.6, "ε2": 22}, "dip_in_reflectance": {"wavelength_nm": 480, "reflectance_percent": 58}, "interband_ε2": {"0.5 eV": 69, "0.75 eV": 30, "1 eV": 22, "1.25 eV": 18, "1.5 eV": 26, "2 eV": 21, "3 eV": 13, "5 eV": 3.8}, "plasmonic_quality_−ε1/ε2_at_633_nm": 0.26, "colour_CIELAB": {"L*": 81, "a*": 2, "b*": -1, "C*": 2}, "sunlight_absorbed_by_an_opaque_piece_percent": 37, "daylight_through_a_10_nm_film_percent": 22, "width_of_hyperbolic_range_eV": 0.0, "absorption_of_a_small_sphere_in_water_um2_per_um3": {"400 to 700 nm": 14, "700 to 1350 nm": 5.8}, "mean_interband_ε2_from_800_to_2500_nm": 28}, "structure": {"cell": {"a": 4.782, "c": 11.678}, "sites": [["Ba", "2g", 0, 0.5, 0.236], ["Zn", "1a", 0, 0, 0], ["Zn", "2g", 0, 0.5, 0.8867], ["In", "1b", 0.5, 0.5, 0], ["In", "1c", 0.5, 0.5, 0.5], ["In", "1d", 0, 0, 0.5], ["In", "2g", 0, 0.5, 0.6545]], "relaxed_in": "r²SCAN", "starting_structure": "a calculated one from the Alexandria database"}, "ground_state": {"method": "r²SCAN", "program": "dft", "energy_above_hull_meV_per_atom": 56, "magnetic_order": "none"}, "notes_on_the_results": {"notes": ["The free electrons' plasma energy is 4.65 eV (5.0 across c and 3.8 along c). The plasmon is given for light polarised across c, where the crystal conducts best. That polarisation's ε₁ first rises through zero at 1.29 eV, but with an ε₂ of 23 that is too damped to count as a plasmon. The lowest zero that is sharp, or has little loss, is the plasmon at 10.58 eV.", "Up to 8 eV, the mean ε₂ of the transitions between bands has a local peak of 29 at 1.6 eV. For light polarised across c, the ε₂ of the transitions between bands is already over 1 at 0.3 eV, the lowest energy that is looked at, so no onset is given. A clear window, in which it stays under 1 just above the plasmon, is looked for only where the plasmon lies under 5 eV.", "At 633 nm, by axis, ε is −8.7 + 22i across c and 0.54 + 20i along c. Depending on the polarisation, it reflects 64% across c and 53% along c, a contrast of 10 points by the unrounded values.", "Between 0.5 and 5 eV, a small sphere of it in water absorbs with its most prominent peak at 1.27 eV, where its cross-section for each volume is 7.5 μm² per μm³ and ε is −3.0 + 13i for the polarisation that absorbs most. By 5 eV that cross-section has risen further, to 130. The sphere's plasmon needs ε₁ near −3.5 and a small ε₂.", "From 1.60 eV to 2.03 eV, ε₁ is negative for one polarisation and positive for another. But to count as hyperbolic it has to be larger in size than ε₂ in both, and no such range is 0.05 eV wide. Within that stretch it comes nearest at 1.67 eV, where ε is −4.4 + 34i across c and 2.8 + 21i along c.", "The remaining notes are on the crystal's structure and ground state.", "Another structure of this formula, one from Alexandria in space group Ibam, lies 31 meV per atom below the crystal."]}, "run_times": {"this_property": ["r²SCAN single point with independent-particle optics (10 atoms, 256 k-points, 128-point k-mesh for the optics, 146 bands, k·p interpolation between the k-points): 2.2 min on 4 vCPUs (AMD EPYC)."]}}